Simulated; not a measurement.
{"formula": "ScPd4Au3", "space_group": "I4/mmm", "property": "Bader charges", "method": {"name": "r²SCAN, with Bader's analysis of the density", "program": "our DFT code", "known_error": "In our tests on over 100 crystals, our DFT code's and VASP's mean charges of an element differed by 0.01 e in the median, and by about 0.3 e at most, in perchlorates, where our DFT code's match a calculation with all the electrons."}, "notes": ["Sites are numbered by element in the order of the structure's list, and are given only where an element's atoms differ by 0.05 e or more.", "A Bader charge is not an oxidation state: in a salt it's usually smaller, and in an alloy it also counts how the atoms share the space.", "Our own script averages the atoms' charges, and gives any maximum of the density on a bond between two like atoms of a non-metal or metalloid to those atoms.", "Electrons between the atoms, as in an electride, count as an atom's unless the density has a maximum there.", "The values leave out spin–orbit coupling."], "structure": {"cell": {"a": 4.131, "c": 15.26}, "sites": [["Sc", "2a", 0, 0, 0], ["Pd", "8g", 0, 0.5, 0.1228], ["Au", "2b", 0, 0, 0.5], ["Au", "4e", 0, 0, 0.2521]], "relaxed_in": "r²SCAN", "starting_structure": "a calculated one from the Alexandria database"}, "values": {"mean_charges_e": {"Sc": 1.69, "Pd": -0.21, "Au": -0.28}, "charges_of_unlike_sites_e": {"Au1": -0.58, "Au2": -0.13}, "mean_basin_volumes_Å3": {"Sc": 9.8, "Pd": 16.4, "Au": 18.2}}, "ground_state": {"method": "r²SCAN", "program": "our DFT code", "energy_above_hull_meV_per_atom": 9, "magnetic_order": "none"}, "run_times": {"this_property": ["Our DFT code, r²SCAN single point with Bader charges (8 atoms, 800 k-points): 23 s on 4 vCPUs (AMD EPYC)."]}}